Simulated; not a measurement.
{"formula": "Ba3Fe2RuO9", "space_group": "P6_3mc", "property": "magnetic ground state among collinear orders", "method": {"name": "r²SCAN+U (U = 2.5 eV on Fe)", "program": "dft", "known_error": "On oxides and halides with a U in our tests, it told rightly whether a magnet has a net moment or is an antiferromagnet in 158 of 184, missed measured ordered moments by 0.3 μB on average, and gave an order to 10 of 11 that really have none. Its competing phases and elements may have used any of our builds. Put on one zero, their energies agreed within 0.13 meV per atom in nine of ten, but about one magnetic run in fifty ended in another state."}, "notes": ["The moments are spins alone, and a site's is that within a sphere whose radius is about 0.4 of its atom's shortest bond. That holds only a third to three quarters of a 4d or 5d ion's spin.", "A label such as Fe1 counts that element's sites, in the structure's order."], "caution": "Some of these results are doubtful; see the notes after them.", "values": {"magnetic_order": "antiferromagnetic", "kind_of_order_is_decided_in_this_method": false, "net_moment_μB_per_formula_unit": 0.0, "site_moments_μB": {"Fe1": [3.85, -3.85], "Fe2": [3.74, -3.74], "Ru": [1.11, -1.11], "O1": [0.17, -0.17], "O3": [0.1, -0.1]}, "list_of_orders": [{"order": "spins opposed in none of the Fe2–Ru pairs at 2.70 Å, 2/3 of the Fe1–Fe2 pairs at 3.89 Å and 2/3 of the Fe1–Ru pairs at 4.01 Å (1.3 μB on Ru)", "energy_meV_per_magnetic_atom": -30}, {"order": "spins opposed in none of the Fe2–Ru pairs at 2.70 Å, none of the Fe1–Fe2 pairs at 3.89 Å and all of the Fe1–Ru pairs at 4.01 Å (1.4 μB on Ru)", "energy_meV_per_magnetic_atom": -25}, {"order": "Fe opposed to Ru (spins opposed in all of the Fe2–Ru pairs at 2.70 Å, none of the Fe1–Fe2 pairs at 3.89 Å and all of the Fe1–Ru pairs at 4.01 Å) (1.4 μB on Ru)", "energy_meV_per_magnetic_atom": -25}, {"order": "the ground state's order (spins opposed in none of the Fe2–Ru pairs at 2.70 Å, all of the Fe1–Fe2 pairs at 3.89 Å and none of the Fe1–Ru pairs at 4.01 Å)", "energy_meV_per_magnetic_atom": -8.4}, {"order": "spins opposed in none of the Fe2–Ru pairs at 2.70 Å, all of the Fe1–Fe2 pairs at 3.89 Å and all of the Fe1–Ru pairs at 4.01 Å", "energy_meV_per_magnetic_atom": -6.6}, {"order": "parallel spins (1.5 μB on Ru)", "energy_meV_per_magnetic_atom": 0}]}, "structure": {"cell": {"a": 5.742, "c": 14.094}, "sites": [["Ba", "2a", 0, 0, 0], ["Ba", "2b", "1/3", "2/3", 0.1564], ["Ba", "2b", "1/3", "2/3", 0.8409], ["Fe", "2a", 0, 0, 0.2418], ["Fe", "2b", "1/3", "2/3", 0.6044], ["Ru", "2b", "1/3", "2/3", 0.4091], ["O", "6c", 0.1711, 0.8289, 0.3352], ["O", "6c", 0.1657, 0.8343, 0.6698], ["O", "6c", 0.485, 0.515, 0.4956]], "relaxed_in": "r²SCAN+U (U = 2.5 eV on Fe)", "starting_structure": "a guess, made by putting other elements into another crystal's structure, and relaxing or resizing it with learned potentials"}, "ground_state": {"method": "r²SCAN+U", "program": "dft", "energy_above_hull_meV_per_atom": 0}, "notes_on_the_results": {"notes": ["By their coarse meshes of k-points, the list's energies can be several meV off.", "The magnetic order is undecided, since the lowest states are too close to rank with confidence. One of them has a net moment of 2.0 μB per formula unit, and the values are for another. Spins are parallel out to 2.75 Å, and opposed in all of the Fe1–Fe2 pairs at 3.84 Å and in none of the Fe1–Ru pairs at 4.07 Å. The spins form (001) layers 1.9 to 2.8 Å apart, three up and three down. The pairs that O bridges at over 140° are Fe–O–Fe at 3.84 Å (177°), all opposed; and Fe–O–Ru at 4.07 Å (175°), all parallel.", "This is the lowest state found from 30 collinear starts. The list's distances and energies, per Fe or Ru atom, are from rougher runs with fewer k-points, on the structure relaxed from parallel spins. With the two compared states relaxed and with the full k-points, this state lies 53 meV per Fe or Ru atom below parallel spins. The order that is lowest in the list ends 3.5 meV per Fe or Ru atom above this one. The list leaves out further states, from −20 up.", "This order ends lower than in the list, after a relaxation that shifts atoms by up to 0.06 Å.", "The electrons with a U may settle in several states, and this is the lowest that a search found in this cell.", "The ground state's Fermi level lies about 0.1 eV below a gap of about 0.7 eV, with 2 holes between them for every 30 atoms.", "The crystal comes out as a metal with its U, which suits insulators: a U favours moments, and an order of charges or orbitals that would open a gap can be missed.", "The ground state leaves out spin–orbit coupling, which is strong on Ru, and can change or remove the moments, and with them the order and any gap."]}}